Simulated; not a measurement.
{"material": "amorphous SiO₂/largely crystalline HfO₂ with an oxide layer of Mg, at 10.9×10¹⁴ cations/cm²", "family": "thinner and thicker dipole layers between amorphous silica and largely crystalline hafnia", "design": {"dopant": "Mg", "codopant": null, "share": 50, "cations": 12}, "added_cations_1e14_per_cm2": {"Mg": 10.88}, "method": "Learned potentials made this structure. NEP89 quenched the two films, and PET-MAD relaxed them, and then, with every mass set to 25 u, melted the middle of the stack at 5000 K, held it at 3200 K for 4.5 ps, cooled it to 1400 K in 9 ps and then to 100 K, and relaxed it. r²SCAN at 500 eV (PAW, Γ point, dipole correction) then relaxed it for up to 12 steps, towards 0.12 eV/Å. Atoms tagged 0 stayed where the potentials put them, and those tagged 2 moved as one body. The undoped stacks' and crystalline oxides' values were calculated beforehand in the DFT code, with the same PAW files. A threshold shift is the vacuum step of a blank, which is the same stack with a layer of HfO₂, less this stack's. The blank's layer has as many cations as this one. What HSE06 adds to the blank is taken from a blank with eight. No cell was tested for whether bonds still join the silica to the hafnia.", "check_against_measurements": "At this dose the method failed its check. With La, Al and Y, mean shifts from the blank were 0.37 V off, where predicting no shift gives 0.29, though the three came out in the measured order. From the stack with no layer, which wasn't the check's zero, they were 0.20 V off. The measured values were interpolated or scaled from other doses, and the other elements and quantities are unchecked at this one. Measured with Mg alone, in other stacks: −0.2 V (Ritzenthaler et al., ICICDT 2015) and −0.5 V (Sato et al., VLSI Symposium 2008), both at unknown doses.", "limits": "There is no silicon channel, gate metal or fixed charge, and the layer was put at the interface by hand. The potentials have no explicit long-range electrostatics. PET-MAD's energies favour large dipoles more than r²SCAN's do, so it probably exaggerates differences between layers. The slab's free faces can set its gap. The melt's height is fixed by an assumed volume for each oxide, which the added thickness mostly repeats.", "note": "This is one small glass. Its step scatters from glass to glass by 0.6 to 1.2 V, depending on the layer, so only the mean of many is a prediction. A state's shares are as the DFT code divides it among the atoms, and another division would give other shares.", "zero_of_the_shifts": "The blank only adds HfO₂ to HfO₂, which should shift nothing, yet its vacuum step lies 0.41 ± 0.05 V from that of the stack with no layer, for an unknown cause. So the zero of these shifts is unsure by about that much, and those from the blank were mostly more negative than the measured ones.", "threshold_shift_of_all_cells_V": {"mean": -0.498, "standard_error": 0.091, "cells": 128, "mean_from_the_stack_with_no_layer": -0.088}, "r2SCAN": {"vacuum_step_hafnia_less_silica_eV": -0.526, "slab_gap_eV": 3.996, "highest_filled_state_shares": {"O": 0.95, "Si": 0.0, "Hf": 0.04, "Mg": 0.01}, "lowest_empty_state_shares": {"O": 0.66, "Si": 0.18, "Hf": 0.03, "Mg": 0.13}, "threshold_shift_V": -1.466, "largest_force_left_eV_per_angstrom": 0.049, "dopants": {"Mg": {"effective_coordination_number": 4.46, "oxygen_bond_angstrom": 2.027, "share_of_its_oxygens_on_Si": 0.52, "share_of_its_oxygens_on_Hf": 0.74}}, "Si_O_Si_bridges": 36, "oxygens_on_one_Si": 24, "O_O_bonds": 0}, "structure_from_the_learned_potentials": {"cell_angstrom": [10.5, 10.5, 30.0], "elements": "O O Si O Si Si Si O O O O Si O O O O O O O Si O Si O Si O Si Si O O Si O Si O O O O O Si O O Si O Si Si O O Si O O O O Si Si O O O Si O Si O O O O O O O O Si O Si Si O Hf O O Hf O Hf O O Hf O Hf O O O O O Hf Hf O O Hf O O O O Hf O O Hf O O O O O O O Hf Hf O O O O Hf O Hf O Hf Hf O O Hf Hf Hf O O Hf O O Hf O Hf O O O O Hf O Hf O O O O O O Mg O Mg Mg Mg O O Mg O Mg O O O Mg O Mg Mg O O Mg Mg Mg", "tags": "011100011011011010010101011011011011110001000101111110110001100010011101221111111222212112211211212112111122122121222221122211212222211122112121111111111111111111111111", "positions_angstrom": [[1.367, 3.552, 9.499], [3.298, 6.437, 13.22], [5.621, 3.954, 10.66], [8.755, 2.213, 15.726], [2.68, 0.043, 7.704], [1.785, 3.06, 8.003], [7.221, 2.867, 6.388], [8.612, 7.395, 16.953], [7.939, 8.686, 11.905], [1.906, 1.447, 7.936], [6.833, 0.623, 11.629], [2.17, 3.318, 13.506], [5.672, 4.278, 9.091], [2.106, 7.384, 15.272], [3.762, 8.576, 11.19], [3.459, 10.0, 9.05], [0.831, 1.38, 10.821], [0.466, 3.497, 7.077], [2.461, 7.602, 9.029], [7.561, 6.827, 15.841], [6.526, 1.433, 5.986], [9.28, 5.941, 13.494], [8.234, 2.994, 7.74], [7.769, 10.002, 10.985], [9.153, 5.465, 7.01], [4.375, 5.299, 12.906], [5.623, 1.566, 16.912], [6.089, 9.77, 7.22], [5.058, 2.51, 11.088], [5.653, 1.498, 12.229], [8.081, 5.749, 9.328], [0.24, 10.359, 11.005], [9.691, 3.801, 10.731], [5.876, 3.805, 6.6], [1.434, 3.528, 12.095], [8.555, 5.898, 11.983], [3.75, 3.875, 13.478], [0.632, 3.004, 10.803], [10.291, 7.312, 8.323], [7.688, 7.738, 7.798], [4.943, 3.433, 7.911], [6.407, 9.582, 18.746], [8.811, 6.591, 8.131], [9.366, 3.856, 6.857], [3.839, 0.305, 6.556], [0.598, 9.744, 12.497], [5.399, 0.698, 6.953], [3.032, 9.126, 13.666], [9.198, 4.539, 14.244], [4.705, 5.109, 11.331], [10.475, 7.002, 13.328], [8.307, 0.623, 15.876], [8.451, 4.856, 10.702], [5.242, 8.067, 9.01], [7.159, 3.998, 11.124], [4.034, 1.225, 16.595], [3.756, 8.474, 9.582], [8.5, 3.417, 5.468], [6.584, 8.789, 8.388], [4.437, 0.415, 12.455], [8.884, 10.221, 14.682], [1.533, 9.385, 7.407], [3.312, 3.668, 7.701], [7.314, 9.8, 9.437], [6.005, 2.275, 13.59], [0.505, 9.265, 9.8], [5.182, 1.82, 8.143], [2.303, 8.465, 16.464], [5.975, 1.655, 18.458], [4.217, 9.324, 12.575], [1.046, 8.33, 8.586], [9.19, 0.227, 10.938], [8.355, 9.71, 22.998], [4.857, 0.645, 24.525], [10.135, 2.713, 19.352], [1.284, 8.835, 19.503], [1.264, 7.192, 20.665], [2.111, 0.933, 17.586], [8.295, 5.031, 20.987], [9.999, 8.008, 19.097], [9.966, 0.96, 20.347], [10.102, 5.578, 22.716], [1.35, 4.459, 23.002], [3.105, 0.322, 22.713], [3.103, 5.569, 22.707], [7.851, 7.346, 20.029], [10.105, 0.327, 22.705], [4.784, 1.785, 20.77], [1.044, 3.878, 18.657], [6.604, 7.045, 24.098], [1.352, 0.644, 24.526], [4.56, 7.202, 20.31], [4.49, 7.418, 14.902], [1.35, 3.086, 24.476], [10.132, 5.34, 19.197], [0.452, 0.106, 18.699], [4.849, 3.087, 24.48], [8.29, 8.923, 18.523], [3.102, 3.043, 22.52], [7.198, 5.261, 16.07], [6.398, 0.729, 20.204], [8.352, 5.898, 24.532], [2.027, 4.469, 20.43], [4.841, 4.758, 20.959], [3.924, 8.466, 16.711], [8.072, 1.848, 20.472], [10.103, 8.3, 22.519], [6.603, 8.299, 22.515], [6.37, 5.981, 20.181], [10.104, 7.048, 24.104], [4.854, 5.896, 24.521], [0.696, 5.016, 16.963], [10.105, 3.051, 22.518], [8.576, 9.95, 20.411], [3.104, 7.042, 24.094], [3.104, 8.295, 22.511], [10.105, 1.794, 24.1], [6.605, 0.326, 22.708], [6.605, 1.792, 24.103], [4.755, 8.523, 18.88], [1.569, 7.764, 17.717], [8.355, 0.644, 24.526], [1.354, 9.709, 22.997], [3.104, 1.792, 24.104], [9.681, 6.59, 20.645], [4.927, 9.784, 20.793], [8.353, 8.339, 24.471], [3.761, 3.336, 20.084], [4.853, 8.337, 24.469], [8.356, 3.086, 24.473], [4.853, 4.454, 23.001], [6.605, 5.574, 22.71], [8.354, 4.461, 23.003], [2.406, 1.954, 19.343], [5.744, 6.731, 18.252], [6.725, 4.458, 18.906], [1.356, 8.338, 24.47], [4.855, 9.708, 22.997], [4.156, 5.697, 15.925], [5.466, 4.908, 17.304], [1.356, 5.897, 24.527], [1.289, 10.243, 20.988], [6.599, 3.047, 22.522], [6.62, 0.665, 15.998], [6.259, 7.744, 15.729], [1.737, 9.953, 16.072], [6.86, 7.262, 12.738], [5.709, 5.85, 13.622], [10.371, 3.515, 15.671], [4.366, 2.285, 14.73], [2.2, 5.453, 15.803], [8.677, 10.411, 17.311], [8.213, 7.002, 14.282], [10.343, 6.62, 17.638], [5.706, 3.076, 16.185], [3.252, 0.441, 20.632], [3.806, 4.161, 18.27], [1.145, 2.487, 17.0], [1.421, 4.17, 14.603], [8.37, 3.608, 19.636], [3.05, 9.745, 18.879], [2.98, 6.293, 20.888], [1.771, 7.599, 13.287], [2.453, 1.811, 14.012], [5.411, 8.48, 13.232], [1.708, 0.039, 14.073], [9.332, 8.909, 13.383], [7.387, 3.471, 14.912]]}, "structure_after_r2SCAN": {"cell_angstrom": [10.5, 10.5, 30.0], "elements": "O O Si O Si Si Si O O O O Si O O O O O O O Si O Si O Si O Si Si O O Si O Si O O O O O Si O O Si O Si Si O O Si O O O O Si Si O O O Si O Si O O O O O O O O Si O Si Si O Hf O O Hf O Hf O O Hf O Hf O O O O O Hf Hf O O Hf O O O O Hf O O Hf O O O O O O O Hf Hf O O O O Hf O Hf O Hf Hf O O Hf Hf Hf O O Hf O O Hf O Hf O O O O Hf O Hf O O O O O O Mg O Mg Mg Mg O O Mg O Mg O O O Mg O Mg Mg O O Mg Mg Mg", "tags": "011100011011011010010101011011011011110001000101111110110001100010011101221111111222212112211211212112111122122121222221122211212222211122112121111111111111111111111111", "positions_angstrom": [[1.367, 3.552, 9.499], [3.095, 6.52, 13.097], [5.533, 3.993, 10.663], [8.442, 2.271, 15.653], [2.68, 0.043, 7.704], [1.785, 3.06, 8.003], [7.221, 2.867, 6.388], [8.312, 7.444, 16.88], [7.8, 8.687, 11.889], [1.906, 1.447, 7.936], [6.738, 0.652, 11.598], [1.993, 3.378, 13.493], [5.672, 4.278, 9.091], [1.865, 7.456, 15.206], [3.724, 8.618, 11.178], [3.459, 10.0, 9.05], [0.764, 1.373, 10.789], [0.466, 3.497, 7.077], [2.461, 7.602, 9.029], [7.285, 6.864, 15.77], [6.526, 1.433, 5.986], [9.109, 5.996, 13.489], [8.234, 2.994, 7.74], [7.692, 10.02, 10.997], [9.153, 5.465, 7.01], [4.173, 5.368, 12.834], [5.351, 1.643, 16.871], [6.089, 9.77, 7.22], [4.972, 2.531, 11.013], [5.554, 1.543, 12.179], [8.081, 5.749, 9.328], [0.188, 10.351, 11.001], [9.586, 3.746, 10.633], [5.876, 3.805, 6.6], [1.248, 3.564, 12.083], [8.542, 5.917, 11.928], [3.558, 3.946, 13.417], [0.547, 2.996, 10.76], [10.291, 7.312, 8.323], [7.688, 7.738, 7.798], [4.943, 3.433, 7.911], [5.99, 9.673, 18.677], [8.811, 6.591, 8.131], [9.366, 3.856, 6.857], [3.839, 0.305, 6.556], [0.532, 9.716, 12.487], [5.399, 0.698, 6.953], [2.931, 9.18, 13.652], [8.985, 4.596, 14.227], [4.548, 5.127, 11.265], [10.28, 7.089, 13.391], [7.974, 0.689, 15.767], [8.388, 4.849, 10.697], [5.242, 8.067, 9.01], [7.058, 4.072, 11.167], [3.75, 1.294, 16.645], [3.756, 8.474, 9.582], [8.5, 3.417, 5.468], [6.584, 8.789, 8.388], [4.327, 0.478, 12.43], [8.576, 10.308, 14.568], [1.533, 9.385, 7.407], [3.312, 3.668, 7.701], [7.314, 9.8, 9.437], [5.865, 2.378, 13.509], [0.505, 9.265, 9.8], [5.182, 1.82, 8.143], [1.994, 8.536, 16.411], [5.878, 1.759, 18.365], [4.122, 9.387, 12.566], [1.046, 8.33, 8.586], [9.134, 0.204, 10.98], [7.888, 9.863, 22.93], [4.39, 0.798, 24.458], [9.637, 2.783, 19.249], [0.867, 8.948, 19.436], [0.831, 7.31, 20.613], [1.738, 1.023, 17.541], [7.843, 5.143, 20.915], [9.59, 8.121, 19.027], [9.529, 1.038, 20.262], [9.635, 5.731, 22.649], [0.883, 4.612, 22.934], [2.638, 0.475, 22.646], [2.636, 5.722, 22.64], [7.43, 7.452, 19.952], [9.638, 0.48, 22.638], [4.381, 1.924, 20.558], [0.58, 3.94, 18.602], [6.137, 7.198, 24.031], [0.885, 0.797, 24.459], [4.134, 7.329, 20.251], [4.224, 7.51, 14.861], [0.883, 3.239, 24.408], [9.724, 5.44, 19.14], [0.076, 0.204, 18.59], [4.382, 3.24, 24.412], [7.86, 8.975, 18.403], [2.635, 3.196, 22.452], [6.916, 5.306, 16.02], [6.016, 0.813, 20.151], [7.884, 6.05, 24.465], [1.632, 4.6, 20.27], [4.369, 4.906, 20.889], [3.611, 8.538, 16.681], [7.664, 1.928, 20.569], [9.636, 8.453, 22.452], [6.136, 8.452, 22.448], [5.942, 6.097, 20.133], [9.637, 7.201, 24.037], [4.386, 6.049, 24.454], [0.361, 5.105, 16.907], [9.638, 3.204, 22.451], [8.15, 10.059, 20.237], [2.637, 7.195, 24.027], [2.636, 8.448, 22.443], [9.638, 1.947, 24.032], [6.138, 0.479, 22.641], [6.137, 1.945, 24.036], [4.347, 8.637, 18.827], [1.214, 7.861, 17.65], [7.888, 0.797, 24.458], [0.886, 9.862, 22.93], [2.637, 1.945, 24.036], [9.254, 6.698, 20.566], [4.492, 9.928, 20.737], [7.886, 8.492, 24.404], [3.378, 3.491, 19.916], [4.386, 8.49, 24.402], [7.888, 3.239, 24.406], [4.386, 4.607, 22.933], [6.137, 5.726, 22.642], [7.887, 4.614, 22.936], [1.961, 2.094, 19.283], [5.355, 6.818, 18.2], [6.268, 4.529, 18.89], [0.889, 8.491, 24.403], [4.388, 9.861, 22.93], [3.881, 5.78, 15.809], [5.153, 5.0, 17.228], [0.889, 6.05, 24.46], [0.834, 10.37, 20.91], [6.132, 3.2, 22.455], [6.278, 0.747, 15.862], [5.993, 7.79, 15.69], [1.455, 10.025, 15.992], [6.666, 7.304, 12.706], [5.51, 5.9, 13.548], [10.092, 3.562, 15.606], [4.206, 2.315, 14.649], [1.928, 5.508, 15.82], [8.301, 10.441, 17.189], [7.975, 7.026, 14.229], [10.009, 6.705, 17.599], [5.411, 3.147, 16.118], [2.829, 0.598, 20.561], [3.46, 4.236, 18.091], [0.76, 2.557, 16.933], [1.22, 4.205, 14.589], [7.873, 3.643, 19.635], [2.64, 9.855, 18.823], [2.547, 6.402, 20.804], [1.569, 7.702, 13.216], [2.299, 1.865, 13.971], [5.298, 8.554, 13.24], [1.591, 0.09, 14.05], [9.144, 8.935, 13.403], [7.121, 3.552, 14.854]]}, "run_times": ["melt and quench of 2 cells with the learned potential PET-MAD, 64 runs (168 atoms): 2,048 to 5,435 s each on 4 vCPUs (AMD EPYC, Intel Xeon).", "r²SCAN relaxation, 128 runs (168 atoms): 111 to 1,016 s each on 16 vCPUs (AMD EPYC, Intel Xeon).", "HSE06 single point, 4 runs (168 atoms): 385 to 671 s each on 16 vCPUs (AMD EPYC, Intel Xeon)."]}